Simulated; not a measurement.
{"formula": "V4W5", "space_group": "C2/m", "property": "Bader charges", "method": {"name": "r²SCAN, with Bader's analysis of the density", "program": "our DFT code", "known_error": "In our tests on over 100 crystals, our DFT code's and VASP's mean charges of an element differed by 0.01 e in the median, and by about 0.3 e at most, in perchlorates, where our DFT code's match a calculation with all the electrons."}, "notes": ["Sites are numbered by element in the order of the structure's list, and are given only where an element's atoms differ by 0.05 e or more.", "A Bader charge is not an oxidation state: in a salt it's usually smaller, and in an alloy it also counts how the atoms share the space.", "Our own script averages the atoms' charges, and gives any maximum of the density on a bond between two like atoms of a non-metal or metalloid to those atoms.", "Electrons between the atoms, as in an electride, count as an atom's unless the density has a maximum there.", "The values leave out spin–orbit coupling."], "structure": {"cell": {"a": 9.308, "b": 4.338, "c": 8.013, "beta": 125.39}, "sites": [["V", "4i", 0.002, 0, 0.335], ["V", "4i", 0.3334, 0, 0.7765], ["W", "2a", 0, 0, 0], ["W", "4i", 0.3334, 0, 0.4454], ["W", "4i", 0.3342, 0, 0.112]], "relaxed_in": "r²SCAN", "starting_structure": "a calculated one from the Open Quantum Materials Database"}, "values": {"mean_charges_e": {"V": 0.73, "W": -0.58}, "charges_of_unlike_sites_e": {"W1": -0.53, "W2": -0.69, "W3": -0.5}, "mean_basin_volumes_Å3": {"V": 10.5, "W": 18.0}}, "ground_state": {"method": "r²SCAN", "program": "our DFT code", "energy_above_hull_meV_per_atom": 0, "magnetic_order": "none"}, "run_times": {"this_property": ["Our DFT code, r²SCAN single point with Bader charges (9 atoms, 720 k-points): 16 s on 16 vCPUs (AMD EPYC)."]}}